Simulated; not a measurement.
{"material": "amorphous SiO₂/largely crystalline HfO₂ with an oxide layer of 75% La and 25% Dy", "family": "dipole layers between amorphous silica and largely crystalline hafnia", "design": {"dopant": "La", "codopant": "Dy", "share": 25}, "added_cations_1e14_per_cm2": {"Dy": 1.81, "La": 5.44}, "method": "Learned potentials made this structure. NEP89 quenched the two films, and PET-MAD relaxed them, and then, with every mass set to 25 u, melted the middle of the stack at 5000 K, held it at 3200 K for 4.5 ps, cooled it to 1400 K in 9 ps and then to 100 K, and relaxed it. r²SCAN in our DFT code at 500 eV (PAW, Γ point, dipole correction) then relaxed it for up to 12 steps, towards 0.12 eV/Å. Atoms tagged 0 stayed where the potentials put them, and those tagged 2 moved as one body. The undoped stacks' and crystalline oxides' values were calculated beforehand in our DFT code, with the same PAW files. A threshold shift is the vacuum step of a blank, which is the same stack with a layer of HfO₂, less this stack's. The learned potential is poor for open 4f shells, so it melted Y in place of Dy, and only the DFT relaxation tells the two apart. There Dy is trivalent, with its 4f electrons held in the core, so their levels are left out of the gap.", "check_against_measurements": "This method missed its check: for six elements, differences between mean shifts were 0.32 V off, where 0.25 was allowed and predicting no change gives 0.44. That supports a large change's direction, and not its size. The other quantities are unchecked. Measured with Dy alone, in other stacks: about −0.25 V from a 1 nm cap, of which an unknown share reached the interface (Van Elshocht et al., Journal of Vacuum Science and Technology B 27, 209, 2009).", "limits": "There is no silicon channel, gate metal or fixed charge, and the layer was put at the interface by hand. The potentials have no explicit long-range electrostatics. PET-MAD's energies favour large dipoles more than r²SCAN's do, so it probably exaggerates differences between layers. The slab's free faces can set its gap. The melt's height is fixed by an assumed volume for each oxide, which the added thickness mostly repeats.", "note": "This is one small glass. Its step scatters from glass to glass by 0.6 to 1.2 V, depending on the layer, so only the mean of many is a prediction. A state's shares are as our DFT code divides it among the atoms, and another division would give other shares.", "caution": "Some of these results are doubtful; see the notes after them.", "zero_of_the_shifts": "The blank only adds HfO₂ to HfO₂, which should shift nothing, yet its vacuum step lies 0.26 ± 0.05 V from that of the stack with no layer, for an unknown cause. So the zero of these shifts is unsure by about that much, and those from the blank were mostly more negative than the measured ones.", "threshold_shift_of_all_cells_V": {"mean": -0.62, "standard_error": 0.06, "cells": 127, "mean_from_the_stack_with_no_layer": -0.359}, "r2SCAN": {"vacuum_step_hafnia_less_silica_eV": -1.357, "slab_gap_eV": 4.279, "highest_filled_state_shares": {"Si": 0.0, "O": 0.93, "Hf": 0.02, "La": 0.05, "Dy": 0.0}, "lowest_empty_state_shares": {"Si": 0.0, "O": 0.39, "Hf": 0.6, "La": 0.0, "Dy": 0.0}, "threshold_shift_V": -0.785, "largest_force_left_eV_per_angstrom": 0.119, "dopants": {"Dy": {"effective_coordination_number": 5.38, "oxygen_bond_angstrom": 2.266, "share_of_its_oxygens_on_Si": 0.4, "share_of_its_oxygens_on_Hf": 0.6}, "La": {"effective_coordination_number": 5.78, "oxygen_bond_angstrom": 2.461, "share_of_its_oxygens_on_Si": 0.53, "share_of_its_oxygens_on_Hf": 0.57}}, "Si_O_Si_bridges": 42, "oxygens_on_one_Si": 13, "O_O_bonds": 0}, "structure_from_the_learned_potentials": {"cell_angstrom": [10.5, 10.5, 30.0], "elements": "Si Si O O O Si O Si Si O O Si O O Si O O O O O O Si O O Si Si Si Si O O O Si O O O O Si O Si O O O O O Si O O O Si O O Si O Si O O Si O O O Si O Si O O O O O Si O Si O Hf O Hf O O O O O O O O O Hf Hf Hf Hf O O O O O O O Hf Hf Hf O O O O O Hf Hf O O O O Hf O Hf O O O Hf O Hf Hf O Hf O O Hf O O O O Hf Hf Hf O Hf O O O O O Hf O Hf O O O O O O La La O O Dy O La O La La O O O O Dy O La", "tags": "11010011101110000100101101000010011000100000001101111100010111110011101111111111112121212122211211222122222122221212212212121221212111212111122211111111111111111111", "positions_angstrom": [[10.312, 1.904, 14.482], [5.763, 7.549, 9.742], [6.332, 1.3, 5.426], [4.243, 2.449, 11.126], [5.314, 8.679, 8.634], [4.929, 1.329, 6.28], [5.664, 2.042, 13.221], [7.85, 3.515, 10.729], [2.245, 3.823, 15.756], [9.841, 3.925, 7.153], [6.406, 3.915, 11.31], [8.913, 0.958, 11.817], [1.009, 3.359, 11.718], [1.359, 10.039, 5.673], [8.41, 9.022, 7.62], [3.289, 8.158, 5.853], [5.456, 6.79, 6.649], [8.987, 4.261, 11.593], [3.045, 9.826, 7.866], [9.927, 9.384, 7.191], [4.521, 6.653, 10.284], [8.284, 3.799, 7.615], [2.192, 1.333, 10.235], [9.049, 1.224, 13.403], [10.483, 0.13, 6.318], [10.307, 7.401, 12.647], [7.74, 1.018, 6.2], [6.879, 6.454, 7.344], [4.402, 2.863, 6.36], [0.426, 1.409, 7.188], [10.326, 1.103, 11.062], [3.821, 6.833, 6.632], [3.861, 0.31, 5.59], [4.589, 4.403, 13.019], [6.129, 1.799, 15.666], [8.003, 7.577, 7.015], [0.567, 2.962, 7.579], [3.082, 6.84, 8.11], [0.9, 2.208, 10.557], [7.867, 2.301, 7.187], [8.279, 9.181, 9.212], [9.19, 0.723, 5.447], [6.716, 6.516, 8.963], [3.444, 5.372, 6.006], [4.472, 10.071, 8.639], [1.948, 3.514, 7.005], [6.368, 10.049, 14.194], [4.37, 10.451, 10.187], [2.856, 9.693, 6.235], [0.279, 5.789, 12.658], [7.91, 1.914, 10.989], [3.404, 5.801, 9.323], [6.672, 8.119, 10.957], [5.531, 0.922, 14.423], [8.104, 3.951, 9.207], [0.556, 2.949, 9.198], [3.469, 4.04, 6.955], [1.246, 8.184, 12.592], [7.447, 10.14, 6.982], [9.684, 7.775, 14.085], [5.208, 3.207, 12.146], [3.198, 0.337, 12.472], [10.334, 4.216, 12.468], [4.108, 2.856, 18.874], [3.98, 4.497, 8.46], [5.157, 0.792, 7.814], [2.32, 5.503, 10.422], [8.348, 9.948, 11.764], [3.518, 1.001, 11.07], [7.414, 4.981, 6.919], [8.193, 8.683, 10.77], [9.328, 7.65, 11.344], [6.132, 9.024, 19.065], [9.712, 7.771, 20.672], [9.413, 8.694, 18.876], [4.103, 0.308, 15.007], [5.479, 0.382, 19.695], [8.005, 10.054, 19.585], [5.597, 5.179, 17.394], [2.263, 5.099, 14.742], [7.771, 4.426, 15.986], [2.303, 2.738, 20.857], [2.413, 9.564, 24.565], [5.508, 5.301, 20.418], [2.411, 2.88, 23.04], [2.089, 3.922, 19.034], [5.91, 8.128, 23.045], [7.529, 6.185, 17.043], [4.161, 6.725, 22.559], [7.607, 7.793, 18.408], [9.412, 9.56, 24.57], [7.66, 9.247, 22.753], [2.41, 1.503, 24.512], [9.374, 2.095, 20.713], [4.165, 8.108, 18.882], [4.163, 0.214, 24.137], [2.417, 9.159, 19.271], [0.739, 1.31, 20.399], [2.411, 6.754, 24.515], [0.661, 9.247, 22.75], [0.664, 6.726, 22.558], [6.753, 7.367, 15.607], [0.661, 3.997, 22.747], [5.911, 2.88, 23.04], [7.662, 0.213, 24.138], [2.409, 4.312, 24.566], [7.659, 6.727, 22.559], [0.321, 4.771, 19.599], [4.16, 1.476, 22.556], [7.662, 5.463, 24.138], [0.664, 1.475, 22.554], [9.411, 2.879, 23.039], [2.716, 5.59, 19.928], [5.912, 4.308, 24.569], [7.858, 4.923, 18.742], [4.161, 5.464, 24.141], [7.662, 1.475, 22.555], [2.322, 9.566, 13.736], [0.662, 5.463, 24.137], [9.412, 6.75, 24.513], [4.101, 1.584, 20.496], [4.162, 3.998, 22.752], [1.162, 2.619, 15.498], [9.411, 8.129, 23.044], [2.399, 7.905, 20.947], [4.164, 9.25, 22.748], [9.411, 1.499, 24.508], [3.665, 3.098, 16.062], [2.412, 8.13, 23.043], [7.511, 1.379, 20.312], [0.662, 0.214, 24.136], [0.992, 7.695, 18.659], [4.303, 6.777, 20.503], [9.777, 9.124, 16.89], [5.911, 9.558, 24.574], [2.987, 0.053, 17.947], [9.412, 4.31, 24.567], [2.58, 0.184, 20.614], [6.098, 4.112, 19.029], [5.791, 8.149, 20.899], [0.793, 6.52, 20.402], [5.912, 1.498, 24.507], [7.662, 3.998, 22.75], [5.908, 6.749, 24.515], [9.545, 6.099, 17.018], [9.478, 1.492, 15.861], [10.093, 3.443, 13.852], [1.018, 0.396, 16.746], [8.544, 9.659, 14.945], [0.404, 10.16, 19.275], [1.714, 4.569, 17.153], [5.038, 8.63, 15.416], [5.918, 2.625, 20.917], [2.961, 6.098, 12.566], [0.783, 0.513, 14.229], [0.83, 6.928, 16.133], [9.328, 3.591, 17.553], [5.748, 9.736, 17.21], [2.001, 8.946, 15.656], [0.898, 2.247, 18.617], [3.728, 8.062, 13.71], [4.718, 1.205, 17.253], [7.243, 2.359, 18.61], [5.679, 4.116, 15.239]]}, "structure_after_r2SCAN": {"cell_angstrom": [10.5, 10.5, 30.0], "elements": "Si Si O O O Si O Si Si O O Si O O Si O O O O O O Si O O Si Si Si Si O O O Si O O O O Si O Si O O O O O Si O O O Si O O Si O Si O O Si O O O Si O Si O O O O O Si O Si O Hf O Hf O O O O O O O O O Hf Hf Hf Hf O O O O O O O Hf Hf Hf O O O O O Hf Hf O O O O Hf O Hf O O O Hf O Hf Hf O Hf O O Hf O O O O Hf Hf Hf O Hf O O O O O Hf O Hf O O O O O O La La O O Dy O La O La La O O O O Dy O La", "tags": "11010011101110000100101101000010011000100000001101111100010111110011101111111111112121212122211211222122222122221212212212121221212111212111122211111111111111111111", "positions_angstrom": [[10.24, 2.041, 14.48], [5.761, 7.549, 9.742], [6.332, 1.3, 5.426], [4.243, 2.495, 11.076], [5.314, 8.679, 8.634], [4.929, 1.329, 6.28], [5.601, 2.18, 13.224], [7.807, 3.585, 10.732], [2.186, 3.965, 15.75], [9.841, 3.925, 7.153], [6.361, 4.016, 11.284], [8.856, 1.03, 11.82], [0.95, 3.427, 11.724], [1.359, 10.039, 5.673], [8.41, 9.022, 7.62], [3.289, 8.158, 5.853], [5.456, 6.79, 6.649], [8.934, 4.361, 11.584], [3.045, 9.826, 7.866], [9.927, 9.384, 7.191], [4.517, 6.655, 10.277], [8.284, 3.799, 7.615], [2.155, 1.359, 10.286], [8.985, 1.319, 13.402], [10.483, 0.13, 6.318], [10.258, 7.498, 12.655], [7.74, 1.018, 6.2], [6.879, 6.454, 7.344], [4.402, 2.863, 6.36], [0.426, 1.409, 7.188], [10.272, 1.165, 11.071], [3.821, 6.833, 6.632], [3.861, 0.31, 5.59], [4.513, 4.511, 12.962], [6.055, 1.901, 15.654], [8.003, 7.577, 7.015], [0.567, 2.962, 7.579], [3.082, 6.84, 8.11], [0.869, 2.252, 10.582], [7.867, 2.301, 7.187], [8.279, 9.181, 9.212], [9.19, 0.723, 5.447], [6.716, 6.516, 8.963], [3.444, 5.372, 6.006], [4.472, 10.071, 8.639], [1.948, 3.514, 7.005], [6.274, 10.172, 14.165], [4.346, 10.477, 10.179], [2.856, 9.693, 6.235], [0.239, 5.888, 12.649], [7.845, 1.989, 11.012], [3.402, 5.801, 9.322], [6.648, 8.147, 10.961], [5.438, 1.045, 14.405], [8.104, 3.951, 9.207], [0.556, 2.949, 9.198], [3.469, 4.04, 6.955], [1.178, 8.309, 12.588], [7.447, 10.14, 6.982], [9.623, 7.878, 14.087], [5.15, 3.309, 12.106], [3.233, 0.404, 12.481], [10.284, 4.315, 12.45], [4.013, 3.007, 18.848], [3.98, 4.497, 8.46], [5.157, 0.792, 7.814], [2.307, 5.52, 10.414], [8.292, 10.018, 11.753], [3.515, 1.045, 11.062], [7.414, 4.981, 6.919], [8.158, 8.736, 10.776], [9.291, 7.716, 11.352], [6.036, 9.183, 19.046], [9.62, 7.918, 20.657], [9.31, 8.832, 18.86], [4.021, 0.433, 15.008], [5.381, 0.553, 19.635], [7.912, 10.202, 19.567], [5.534, 5.295, 17.35], [2.198, 5.226, 14.719], [7.729, 4.582, 15.982], [2.225, 2.89, 20.851], [2.324, 9.705, 24.551], [5.405, 5.456, 20.373], [2.322, 3.02, 23.025], [2.037, 4.08, 19.037], [5.822, 8.269, 23.031], [7.442, 6.334, 17.032], [4.072, 6.866, 22.545], [7.503, 7.946, 18.39], [9.324, 9.701, 24.556], [7.572, 9.388, 22.738], [2.322, 1.644, 24.498], [9.292, 2.238, 20.695], [4.074, 8.25, 18.872], [4.074, 0.355, 24.123], [2.325, 9.304, 19.253], [0.659, 1.457, 20.381], [2.323, 6.895, 24.5], [0.573, 9.388, 22.735], [0.575, 6.867, 22.544], [6.698, 7.518, 15.57], [0.572, 4.138, 22.732], [5.822, 3.021, 23.025], [7.574, 0.354, 24.124], [2.32, 4.453, 24.552], [7.571, 6.868, 22.545], [0.246, 4.924, 19.563], [4.071, 1.617, 22.541], [7.573, 5.604, 24.124], [0.575, 1.616, 22.54], [9.323, 3.02, 23.025], [2.618, 5.722, 19.992], [5.824, 4.449, 24.554], [7.768, 5.098, 18.753], [4.072, 5.604, 24.126], [7.574, 1.616, 22.541], [2.251, 9.693, 13.734], [0.573, 5.604, 24.123], [9.323, 6.891, 24.498], [4.019, 1.746, 20.48], [4.073, 4.139, 22.737], [1.058, 2.793, 15.53], [9.323, 8.27, 23.029], [2.306, 8.067, 20.934], [4.076, 9.391, 22.734], [9.323, 1.64, 24.494], [3.607, 3.226, 16.016], [2.324, 8.271, 23.028], [7.433, 1.526, 20.293], [0.574, 0.355, 24.121], [0.912, 7.84, 18.649], [4.212, 6.935, 20.493], [9.682, 9.283, 16.885], [5.822, 9.698, 24.559], [2.895, 0.173, 17.908], [9.323, 4.451, 24.552], [2.504, 0.34, 20.58], [6.025, 4.256, 19.012], [5.694, 8.312, 20.888], [0.703, 6.67, 20.386], [5.824, 1.639, 24.492], [7.573, 4.139, 22.735], [5.82, 6.89, 24.5], [9.459, 6.289, 17.048], [9.393, 1.619, 15.843], [10.01, 3.563, 13.837], [0.912, 0.542, 16.748], [8.454, 9.787, 14.944], [0.307, 10.308, 19.264], [1.695, 4.728, 17.153], [4.975, 8.759, 15.381], [5.833, 2.775, 20.9], [2.892, 6.214, 12.55], [0.75, 0.686, 14.208], [0.759, 7.068, 16.11], [9.28, 3.772, 17.598], [5.658, 9.862, 17.186], [1.885, 9.086, 15.641], [0.836, 2.405, 18.617], [3.627, 8.17, 13.728], [4.627, 1.33, 17.24], [7.2, 2.518, 18.608], [5.656, 4.206, 15.191]]}, "notes_on_the_results": {"known_limit": "Where our DFT code holds a lanthanide's 4f shell in the core, it uses pslibrary's PAW files with an added f projector. That projector was set by agreement with VASP, so a repeat in VASP isn't wholly independent. "}, "run_times": ["melt and quench of 2 cells with the learned potential PET-MAD, 64 runs (164 atoms): 2,838 to 6,521 s each on 4 vCPUs (AMD EPYC, Intel Xeon).", "r²SCAN relaxation in our DFT code, 127 runs (164 atoms): 148 to 838 s each on 16 vCPUs (AMD EPYC, Intel Xeon).", "HSE06 single point in our DFT code, 4 runs (164 atoms): 502 to 893 s each on 16 vCPUs (AMD EPYC, Intel Xeon)."]}